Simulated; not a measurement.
{"formula": "PdPb2", "space_group": "I4/mcm", "property": "relaxed structure and ground state", "method": {"name": "optB86b-vdW", "program": "VASP 6.6.1", "in_general": "The crystal is relaxed with density functional theory in VASP, a plane-wave PAW code, using optB86b-vdW, a nonlocal van der Waals functional, with spin. DFT starts from a learned potential's guess (PET-MAD or PET-OMat) where that lies near the starting structure, and from the starting structure too where the guess goes far. A few collinear magnetic orders are tried wherever a moment survives, and the relaxation keeps the starting symmetry unless such an order lowers it. All this is at 0 K, for perfectly ordered crystals, without zero-point energy, spin–orbit coupling or a Hubbard U. VASP gives the energies, forces and stresses, and our own optimiser moves the atoms and the cell, with the stress corrected for the finite cutoff."}, "structure": {"cell": {"a": 6.944, "c": 5.869}, "sites": [["Pd", "4a", 0, 0, 0.25], ["Pb", "8h", 0.1625, 0.6625, 0]], "relaxed_in": "optB86b-vdW", "starting_structure": "a measured one from the Crystallography Open Database", "before_relaxation": {"space_group": "I4/mcm", "cell": {"a": 6.865, "c": 5.844}, "sites": [["Pd", "4a", 0, 0, 0.25], ["Pb", "8h", 0.1636, 0.6636, 0]]}}, "values": {"volume_Å3_per_atom": 23.59, "density_g_per_cm3": 12.22, "formation_energy_eV_per_atom": -0.193, "band_gap_eV": 0.0, "magnetic_order": "none"}, "measured": ["Measured at an unlisted temperature: a = 6.865 Å and c = 5.844 Å (Havinga et al., Journal of the Less-Common Metals 27, 169, 1972; COD 1524520). The relaxed volume is 2.8% larger. In the measured cell, the relaxed fractional coordinates put every atom within 0.02 Å of its measured place."], "notes_on_the_results": {"notes": ["Relaxed PdPb₂: space group I4/mcm, 6 atoms in the primitive cell, 23.59 Å³ per atom, 12.22 g/cm³", "Neighbours: Pd has 2 Pd at 2.93 Å and 8 Pb at 2.99 Å. Pb has 4 Pd at 2.99 Å and 11 Pb at 3.19 to 3.70 Å.", "Formation energy: −0.193 eV per atom, from fcc Pd (space group Fm-3m, ferromagnetic in optB86b-vdW, unlike the real metal) and fcc Pb (space group Fm-3m).", "Magnetism: no moments. No lower state came from starting with parallel spins.", "Band gap (optB86b-vdW): none, so it is a metal. The density of states at the Fermi level, averaged over about 0.1 eV, is 0.53 per eV per atom."]}, "run_times": {"this_calculation": ["VASP, optB86b-vdW single point, 4 runs (6 atoms): from 43 s (32 k-points, spin-polarised, light settings) to 86 s (192 k-points, spin-polarised, light settings) on 16 vCPUs, summing to 4.1 min.", "The learned potential PET-OMat, finite-difference Hessian to precondition DFT's relaxation, 2 runs (6 atoms): 9 s each on 4 vCPUs (Intel Xeon).", "VASP, optB86b-vdW relaxation, 2 runs (6 atoms): 2.9 min (144 k-points, 3 steps) and 3.9 min (7×7×7 k-mesh, 4 steps) on 16 vCPUs.", "VASP, optB86b-vdW single point with band energies (6 atoms, 7×7×7 k-mesh, bands at 95 k-points): 2.2 min on 16 vCPUs (AMD EPYC).", "Together these used 3.5 vCPU-hours."]}}